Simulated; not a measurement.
{"formula": "Cs2CrO4", "space_group": "Pnma", "property": "relaxed structure and ground state", "method": {"name": "revPBE+D3", "program": "dft", "in_general": "The crystal is relaxed with density functional theory in a plane-wave PAW code, using revPBE+D3, with spin. That is revPBE, a GGA functional, with the D3(BJ) correction for dispersion forces. DFT starts from a learned potential's guess (PET-MAD or PET-OMat) where that lies near the starting structure, and from the starting structure too where the guess goes far. A few collinear magnetic orders are tried wherever a moment survives, and the relaxation keeps the starting symmetry unless such an order lowers it. All this is at 0 K, for perfectly ordered crystals, without zero-point energy, spin–orbit coupling or a Hubbard U."}, "structure": {"cell": {"a": 8.58, "b": 6.423, "c": 11.444}, "sites": [["Cs", "4c", 0.0115, 0.25, 0.1955], ["Cs", "4c", 0.3299, 0.25, 0.9129], ["Cr", "4c", 0.2667, 0.25, 0.5803], ["O", "4c", 0.2071, 0.25, 0.4417], ["O", "4c", 0.4596, 0.25, 0.5853], ["O", "8d", 0.1987, 0.0382, 0.6463]], "relaxed_in": "revPBE+D3", "starting_structure": "a measured one from the Crystallography Open Database", "before_relaxation": {"space_group": "Pnma", "cell": {"a": 8.363, "b": 6.226, "c": 11.135}, "sites": [["Cs", "4c", 0.019, 0.25, 0.2], ["Cs", "4c", 0.322, 0.25, 0.917], ["Cr", "4c", 0.242, 0.25, 0.583], ["O", "4c", 0.178, 0.25, 0.447], ["O", "4c", 0.433, 0.25, 0.583], ["O", "8d", 0.178, 0.039, 0.65]]}}, "values": {"volume_Å3_per_atom": 22.52, "density_g_per_cm3": 4.02, "formation_energy_eV_per_atom": -2.013, "band_gap_eV": 3.12, "least_direct_gap_eV": 3.12, "magnetic_order": "none"}, "measured": ["Measured at an unlisted temperature: a = 8.363 Å, b = 6.226 Å and c = 11.135 Å (Miller, Zeitschrift für Kristallographie, 1938; COD 1010443). Cells that old were often given in kX units, and so may be 0.2% too short. The relaxed volume is 8.8% larger. In the measured cell, the relaxed fractional coordinates put every atom within 0.25 Å of its measured place."], "notes_on_the_results": {"notes": ["Relaxed Cs₂CrO₄: space group Pnma, 28 atoms in the primitive cell, 22.52 Å³ per atom, 4.02 g/cm³", "Neighbours: Cs1 has 9 O at 3.05 to 3.46 Å. Cs2 has 10 O at 3.18 to 3.64 Å [1 more O at 3.91 Å]. Cr has 4 O (3 at 1.66 and 1 at 1.67 Å) [CrO₄ tetrahedron]. O1 has 1 Cr at 1.67 Å and 5 Cs at 3.05 to 3.64 Å. O2 has 1 Cr at 1.66 Å and 4 Cs (1 at 3.18, 1 at 3.24 and 2 at 3.46 Å). O3 has 1 Cr at 1.66 Å and 5 Cs at 3.15 to 3.53 Å. The shortest Cs–Cr distance is 3.75 Å.", "DFT ends in this structure both from the starting structure and from a learned potential's guess.", "Formation energy: −2.013 eV per atom, from bcc Cs (space group Im-3m), antiferromagnetic bcc Cr (space group Im-3m) and O₂ molecules.", "Magnetism: no moments survive from a start with parallel spins.", "Band gap (revPBE+D3): 3.12 eV, direct, at Γ. The valence bands are as high at a point near k = (0, 0.27, 0), to within 0.01 eV. Here k is in the reciprocal axes of the conventional cell."]}, "run_times": {"this_calculation": ["The learned potential PET-OMat, first guess at the structure, which DFT may not use (28 atoms): 9 s on 4 vCPUs (AMD EPYC).", "revPBE+D3 single point, 3 runs (28 atoms): from 55 s (72 k-points) to 66 s (16 k-points, spin-polarised) on 4 vCPUs (AMD EPYC), summing to 3.0 min.", "revPBE+D3 relaxation, 2 runs (28 atoms): 54 s (12 k-points, 6 steps) and 57 s (18 k-points, 5 steps) on 4 vCPUs (AMD EPYC).", "revPBE+D3 single point with band energies, 2 runs (28 atoms, 18 k-points): 6 s (bands at 22 k-points) and 10 s (bands at 55 k-points) on 16 vCPUs (AMD EPYC).", "s-dftd3, D3 dispersion energies at several volumes (28 atoms): 1 s on 4 vCPUs (AMD EPYC).", "Together these used 24 vCPU-minutes."]}}